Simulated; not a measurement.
{"formula": "Sr4SnO6", "space_group": "R-3c", "property": "Seebeck coefficient against doping and temperature", "of": {"carriers": "holes"}, "method": {"name": "Boltzmann equation at a constant relaxation time, on HSE06's bands with spin–orbit coupling, as our own script fitted them to its levels and r²SCAN's", "program": "The DFT code and BoltzTraP2 26.3.1", "known_error": "In our only tests with gaps over 1 eV in r²SCAN, on three oxides and TiCoSb, whose gaps reach 2.2 eV, it fell short of all 14 measured coefficients, typically by a third."}, "notes": ["BoltzTraP2 interpolated the bands from 75 k-points that symmetry leaves distinct, and misses further points near the edges by about 8 meV.", "Each mass is that of one parabolic band with as many holes and the same conductivity or Seebeck coefficient.", "The values without an axis are for grains of all orientations side by side.", "While one sign of carrier conducts, the coefficient depends on how the relaxation time changes with energy, and not on its length. The second set of values has scattering in proportion to the density of states, which in doped crystals missed measurements by more, nearly always falling short, and sometimes had the wrong sign.", "Doping only moves the Fermi level in the static crystal's bands, which is crude at 10²¹ per cm³. Phonon drag and polarons are left out, and whether the crystal can be so doped or so heated isn't calculated.", "The remaining notes are on the crystal's structure and ground state.", "The gap in r²SCAN is typically 20 to 30% too narrow, by our tests."], "caution": "Some of these results are doubtful; see the notes after them.", "values": {"net_doping_per_cm3": [1e+18, 1e+19, 1e+20, 1e+21], "seebeck_coefficient_microvolt_per_K": {"300 K": [813, 615, 417, 220], "600 K": [865, 667, 468, 270], "900 K": [896, 698, 500, 301]}, "seebeck_coefficient_with_scattering_by_density_of_states_microvolt_per_K": {"300 K": [771, 573, 376, 192], "600 K": [854, 656, 458, 262], "900 K": [891, 693, 495, 297]}, "seebeck_coefficient_by_axis_microvolt_per_K": {"a": {"300 K": [811, 613, 415, 219], "600 K": [872, 673, 475, 277], "900 K": [904, 705, 507, 309]}, "c": {"300 K": [816, 618, 419, 220], "600 K": [855, 657, 458, 259], "900 K": [885, 686, 488, 289]}}, "conductivity_over_relaxation_time_1e18_per_ohm_m_s": {"300 K": [0.0031, 0.031, 0.31, 3.0], "600 K": [0.0022, 0.022, 0.22, 2.2], "900 K": [0.0018, 0.018, 0.18, 1.7]}, "conductivity_over_relaxation_time_by_axis_1e18_per_ohm_m_s": {"a": {"300 K": [0.0027, 0.027, 0.27, 2.5], "600 K": [0.002, 0.02, 0.2, 1.9], "900 K": [0.0016, 0.016, 0.16, 1.6]}, "c": {"300 K": [0.004, 0.04, 0.4, 3.8], "600 K": [0.0027, 0.027, 0.27, 2.6], "900 K": [0.0021, 0.021, 0.21, 2.0]}}, "fermi_level_below_the_valence_band_top_eV": {"300 K": [-0.19, -0.13, -0.07, 0.0], "600 K": [-0.43, -0.31, -0.19, -0.07], "900 K": [-0.68, -0.5, -0.32, -0.14]}, "conductivity_mass_in_electron_masses": {"300 K": [9.0, 9.0, 9.0, 9.5], "600 K": [13, 13, 13, 13], "900 K": [16, 16, 16, 16]}, "seebeck_mass_in_electron_masses": {"300 K": [12, 12, 12, 11], "600 K": [8.9, 8.9, 8.9, 8.6], "900 K": [7.5, 7.6, 7.5, 7.4]}, "highest_power_factor_over_relaxation_time_1e10_W_per_m_K2_s": {"300 K": 14, "600 K": 16, "900 K": 16}, "doping_at_that_power_factor_per_cm3": {"300 K": 1e+21, "600 K": 1e+21, "900 K": 1e+21}, "seebeck_coefficient_at_that_power_factor_microvolt_per_K": {"300 K": 220, "600 K": 270, "900 K": 301}, "gap_of_these_bands_eV": 4.68}, "structure": {"cell": {"a": 9.895, "c": 12.044}, "sites": [["Sr", "6a", 0, 0, 0.25], ["Sr", "18e", 0.3597, 0, 0.25], ["Sn", "6b", 0, 0, 0], ["O", "36f", 0.0275, 0.1851, 0.3987]], "relaxed_in": "r²SCAN", "starting_structure": "a calculated one from the Alexandria database"}, "ground_state": {"method": "r²SCAN", "program": "dft", "energy_above_hull_meV_per_atom": 25, "magnetic_order": "none"}, "notes_on_the_results": {"notes": ["The holes are so heavy that they may hop rather than move in bands, which the calculation assumes.", "The bands are r²SCAN's, corrected by a fit to HSE06's own levels at 36 k-points. Near the edges the fit misses a point that is left out of it by about 7 meV, on average.", "The bands have a gap of 4.68 eV, against a gap of 3.74 eV in r²SCAN with spin–orbit coupling.", "Within 0.3 eV of their top, the valence bands have maxima at the zone-boundary point k = (0, 1, 0.5) (one valley, shared by 2 bands), at Γ (one valley, 0.04 eV lower), at a point near k = (0, 0, 1.05) (2 valleys, 0.09 eV lower), at the zone-boundary point k = (0, 1, 0.5) (one valley, 0.16 eV lower) and further off at other points. Here k is in the reciprocal axes of the conventional cell. Valleys with a barrier of under 15 meV between them count as one.", "The highest power factor is sought among the dopings of 10¹⁷ to 10²¹ per cm³ that give the coefficient the carriers' own sign, and leave the Fermi level within 0.5 eV of the gap. At 300, 600 and 900 K it is still rising at one of those limits."]}, "run_times": {"this_property": ["r²SCAN+SOC single point with band energies, 5 runs (22 atoms, 32 k-points): from 12 s (bands at 6 k-points) to 82 s (bands at 79 k-points) on 16 vCPUs (AMD EPYC), summing to 2.5 min.", "Gaussian-process model of a hybrid's correction to the bands, 3 runs: 1 to 2 s each on 4 vCPUs (AMD EPYC), summing to 5 s.", "HSE06+SOC single point with band energies, 5 runs (22 atoms, 3×3×3 k-mesh, bands at 6 k-points, light settings): 1.8 to 2.3 min each on 32 vCPUs (AMD EPYC), summing to 10 min.", "BoltzTraP2, band interpolation and Boltzmann transport (22 atoms, 24 bands, 75 irreducible k-points): 6 s on 4 vCPUs (AMD EPYC).", "BoltzTraP2, band interpolation and search for valleys (22 atoms, 24 bands, 75 irreducible k-points): 3 s on 4 vCPUs (AMD EPYC).", "Together these used 6.0 vCPU-hours."]}}